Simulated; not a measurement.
{"formula": "InGaSeS", "space_group": "P-3m1", "property": "band gap", "method": {"name": "HSE06, without phonons or spin–orbit coupling, but for the values that name the coupling", "program": "dft", "known_error": "In our tests on 150 semiconductors to which it gave 1 to 4 eV, HSE06 missed the measured gap by 0.3 eV on average, and was up to about 1 eV too narrow in ionic ones."}, "values": {"band_gap_eV": 1.7, "gap_type": "direct", "valence_top_at": "Γ", "conduction_bottom_at": "Γ", "least_direct_gap_eV": 1.7, "band_gap_with_spin_orbit_eV": 1.7}, "structure": {"cell": {"a": 3.807, "c": 16.26}, "sites": [["In", "2d", "1/3", "2/3", 0.1681], ["Ga", "2d", "1/3", "2/3", 0.329], ["Se", "2d", "1/3", "2/3", 0.6008], ["S", "2d", "1/3", "2/3", 0.9059]], "relaxed_in": "r²SCAN+rVV10", "starting_structure": "a calculated one, made by putting other elements into a structure from the Materials Project or the Crystallography Open Database and relaxing it with the learned potential PET-OMat"}, "ground_state": {"method": "r²SCAN+rVV10", "program": "dft", "energy_above_hull_meV_per_atom": 41, "band_gap_eV": 1.27, "magnetic_order": "none"}, "notes_on_the_results": {"notes": ["Spin–orbit coupling doesn't change the gap in r²SCAN on this structure, and so is taken not to change HSE06's."]}, "run_times": {"this_property": ["HSE06 single point with band energies (8 atoms, 98 k-points, bands at 3 k-points): 14 s on 16 vCPUs (AMD EPYC).", "r²SCAN single point, 2 runs (8 atoms): 11 s (72 k-points) and 12 s (225 k-points) on 4 vCPUs.", "r²SCAN single point with band energies, 2 runs (8 atoms, 72 k-points): 7 s (bands at 3 k-points) and 12 s (bands at 38 k-points) on 4 vCPUs (AMD EPYC).", "r²SCAN+SOC single point with band energies (8 atoms, 72 k-points, with a search for the band edges over many further k-points): 9 s on 16 vCPUs (AMD EPYC).", "Together these used 8.9 vCPU-minutes.", "Of these, the runs added for a study of the band edges with spin–orbit coupling (methods run: r²SCAN, r²SCAN+SOC) used 5.2 vCPU-minutes.", "A calculation may also rest on runs that weren't added for it."]}}